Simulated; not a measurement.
{"formula": "BaSb2O6", "space_group": "P-31m", "property": "Mössbauer parameters", "of": {"nucleus": "121Sb"}, "method": {"name": "r²SCAN", "program": "dft", "known_error": "In our tests its isomer shifts missed 16 measured ones by 0.5 mm/s on average, and its quadrupole couplings missed 83 measured ones of various elements, three of them Sb's, by 10% in the median."}, "notes": ["The parameters are for atoms at rest. The coupling is eQVzz, for a tabulated quadrupole moment Q of −543 mb (Stone, IAEA, INDC(NDS)-0833, 2021).", "The isomer shift is against InSb, from the density at the nucleus by a straight line that is fitted to measured shifts. In our tests that line put InSb itself at +0.47 mm/s, and not at zero. How well it ranks similar crystals hasn't been tested.", "Spin–orbit coupling is left out, which can move the gradients at and beside Sb. In our tests it moved some heavy elements' by next to nothing, and Bi's in Bi₂Se₃ by over half.", "The remaining notes are on the crystal's structure and ground state.", "The gap in r²SCAN is typically 20 to 30% too narrow, by our tests."], "caution": "The crystal's structure or ground state is in some doubt; see the notes after the results.", "values": {"sites": {"Sb": {"isomer_shift_mm_per_s": 7.91, "quadrupole_coupling_mm_per_s": -1.39, "Vzz_1e21_V_per_m2": 3.18, "asymmetry": 0, "Vzz_axis": "along c"}}}, "structure": {"cell": {"a": 5.323, "c": 5.807}, "sites": [["Ba", "1a", 0, 0, 0], ["Sb", "2d", "1/3", "2/3", 0.5], ["O", "6k", 0.3851, 0, 0.6928]], "relaxed_in": "r²SCAN", "starting_structure": "a measured one from the Crystallography Open Database"}, "ground_state": {"method": "r²SCAN", "program": "dft", "energy_above_hull_meV_per_atom": 0, "magnetic_order": "none"}, "notes_on_the_results": {"notes": ["By Löwdin's projections, Sb's valence shell holds 0.99 s and 1.76 p electrons, of which the p orbital along the axis of Vzz holds 0.58 electrons, and the two across it 0.59 each on average. These counts move charge from anions to cations, so they compare only between sites with like neighbours, and to about 0.03 electron. So small an imbalance says little about the gradient. In a few test crystals an s electron was worth about −19 mm/s of shift, and a p electron +1.", "The remaining notes are on the crystal's structure and ground state.", "Learned potentials relaxed some other structures of this formula and put them higher, and DFT didn't calculate them, so one may still be lower."]}, "run_times": {"this_property": ["r²SCAN single point with electric field gradients (9 atoms, 7×7×7 k-mesh): 5 s on 4 vCPUs (AMD EPYC).", "r²SCAN single point (9 atoms, 7×7×7 k-mesh): 8 s on 4 vCPUs (AMD EPYC).", "Together these used 52 vCPU-seconds."]}}